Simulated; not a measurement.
{"formula": "Zr5Zn3", "space_group": "I4/mcm", "property": "relaxed structure and formation energy", "method": {"name": "r²SCAN", "program": "dft", "known_error": "On alloys and other crystals with few anions or none in our tests, it missed measured formation enthalpies by 0.05 eV per atom and volumes by 1.5% on average. Its competing phases and elements may have used any of our builds. Put on one zero, their energies agreed within 0.13 meV per atom in nine of ten, but about one magnetic run in fifty ended in another state."}, "notes": ["A learned potential took the relaxation's first steps, and DFT finished it. No distortion of lower symmetry was looked for, except any that an order of spins or orbitals brings, so the crystal may be unstable against one.", "The hull is built from a list of measured and predicted phases of these elements, in the same method. Most of those were relaxed by a learned potential and then loosely by DFT, which in a few left the potential's cell as it was.", "In our tests the cohesive energies of 22 transition metals missed by 0.4 eV per atom on average, and a compound carries its elements' errors in proportion.", "The states at the Fermi level are averaged over about 0.1 eV.", "A label such as Zr1 counts that element's sites, in the structure's order.", "The formation energy is relative to ω-Zr (lower in r²SCAN than its usual form) and hcp Zn.", "r²SCAN can give a metal moments that are too large, or that the real one lacks, and can choose the wrong order."], "structure": {"cell": {"a": 11.013, "c": 5.238}, "sites": [["Zr", "4b", 0, 0.5, 0.25], ["Zr", "16k", 0.0824, 0.2185, 0], ["Zn", "4a", 0, 0, 0.25], ["Zn", "8h", 0.1629, 0.6629, 0]], "relaxed_in": "r²SCAN", "before_relaxation": {"source": "a calculated one from the Alexandria database", "space_group": "I4/mcm", "cell": {"a": 11.018, "c": 5.26}, "sites": [["Zr", "4b", 0, 0.5, 0.25], ["Zr", "16k", 0.0809, 0.2197, 0], ["Zn", "4a", 0, 0, 0.25], ["Zn", "8h", 0.1637, 0.6637, 0]]}}, "values": {"formation_energy_eV_per_atom": -0.212, "energy_above_hull_meV_per_atom": 30, "cohesive_energy_eV_per_atom": 4.32, "band_gap_eV": 0.0, "states_at_fermi_level_per_eV_per_atom": 0.67, "unenhanced_sommerfeld_coefficient_mJ_per_K2_per_mol_of_atoms": 1.58, "density_g_per_cm3": 6.82, "volume_Å3_per_atom": 19.85, "magnetic_order": "ferromagnetic", "kind_of_order_is_decided_in_this_method": true, "net_moment_μB_per_formula_unit": 3.2, "dimensions_of_bonding": 3, "is_polar": false, "nearest_neighbours_Å": {"Zn–Zn": 2.62, "Zr–Zr": 2.62, "Zr–Zn": 2.86}, "neighbours": {"Zr1": "10 Zr (2 at 2.62 and 8 at 3.49 Å) and 4 Zn at 2.86 Å", "Zr2": "6 Zn at 2.87 to 3.06 Å and 9 Zr at 3.10 to 3.64 Å", "Zn1": "2 Zn at 2.62 Å (180° apart) and 8 Zr at 2.89 Å", "Zn2": "10 Zr at 2.86 to 3.06 Å"}, "lowest_mixture_of_other_formulas": [{"formula": "ZrZn", "space_group": "Pm-3m", "share_of_atoms": 0.75, "formation_energy_eV_per_atom": -0.322, "structure_is_from": "the Materials Project"}, {"formula": "Zr", "share_of_atoms": 0.25}], "energy_above_that_mixture_meV_per_atom": 30}, "notes_on_the_results": {"notes": ["Another structure of this formula, one from Alexandria in space group P4/mmm, lies 16 meV per atom below the crystal. That structure has a formation energy of −0.228 eV per atom and 19.9 Å³ per atom, and is listed with 8 atoms in its primitive cell. On its own mesh of k-points, that structure's gap is zero in r²SCAN."]}, "run_times": {"relaxation_and_ground_state": ["The learned potential PET-MAD, first guess at the structure, which DFT may not use (16 atoms): 11 s on 4 vCPUs (AMD EPYC).", "r²SCAN single point, 2 runs (16 atoms): 25 s (160 k-points, light settings) and 26 s (45 k-points, spin-polarised) on 4 vCPUs (Intel Xeon).", "r²SCAN single point, 12 runs (spin-polarised): from 13 s (16 atoms, 160 k-points, light settings) to 2.6 min (64 atoms, 48 k-points, light settings) on 16 vCPUs, summing to 8.3 min.", "r²SCAN relaxation, 2 runs (160 k-points, spin-polarised): 33 s (16 atoms, 6 steps) and 2.3 min (32 atoms, 5 steps) on 16 vCPUs (Intel Xeon).", "r²SCAN single point, 2 runs (spin-polarised, light settings): 75 s (16 atoms, 160 k-points) and 2.2 min (32 atoms, 80 k-points) on 16 vCPUs (Intel Xeon).", "r²SCAN single point with band energies (16 atoms, 320 k-points, bands at 82 k-points, spin-polarised): 41 s on 16 vCPUs (Intel Xeon).", "Together these used 4.1 vCPU-hours."]}}